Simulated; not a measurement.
{"formula": "HfTi2NiPd3As4", "space_group": "Pm", "property": "relaxed structure and formation energy", "method": {"name": "r²SCAN", "program": "dft", "known_error": "On compounds other than oxides and halides in our tests, it missed measured formation enthalpies by 0.06 eV per atom and volumes by 1.6% on average. Its competing phases and elements may have used any of our builds. Put on one zero, their energies agreed within 0.13 meV per atom in nine of ten, but about one magnetic run in fifty ended in another state."}, "notes": ["A learned potential took the relaxation's first steps, and DFT finished it. No distortion of lower symmetry was looked for, except any that an order of spins or orbitals brings, so the crystal may be unstable against one.", "The values with spin–orbit coupling rest on a further run, with no atom moved. All the others leave it out.", "The hull is built from a list of measured and predicted phases of these elements, in the same method. Most of those were relaxed by a learned potential and then loosely by DFT, which in a few left the potential's cell as it was.", "In our tests the cohesive energies of 22 transition metals missed by 0.4 eV per atom on average, and a compound carries its elements' errors in proportion.", "The states at the Fermi level are averaged over about 0.1 eV.", "A label such as Ti1 counts that element's sites, in the structure's order.", "The formation energy is relative to hcp Hf, ω-Ti (lower in r²SCAN than its usual form), ferromagnetic fcc Ni, fcc Pd (ferromagnetic in r²SCAN, unlike the real metal; the moments lower that metal by about 10 meV per Pd atom) and black As (not its usual form).", "Our list of phases has no other structure of this formula, so none was compared."], "structure": {"cell": {"a": 6.348, "b": 3.791, "c": 7.567, "beta": 91.79}, "sites": [["Hf", "1a", 0, 0, 0], ["Ti", "1b", 0.0798, 0.5, 0.3756], ["Ti", "1b", 0.5718, 0.5, 0.4933], ["Ni", "1a", 0.3912, 0, 0.249], ["Pd", "1a", 0.9015, 0, 0.6282], ["Pd", "1b", 0.185, 0.5, 0.7565], ["Pd", "1b", 0.6828, 0.5, 0.1166], ["As", "1a", 0.3057, 0, 0.5505], ["As", "1a", 0.784, 0, 0.3161], ["As", "1b", 0.2882, 0.5, 0.0835], ["As", "1b", 0.7465, 0.5, 0.7982]], "relaxed_in": "r²SCAN", "before_relaxation": {"source": "a calculated one from the Open Quantum Materials Database", "space_group": "Pm", "cell": {"a": 6.348, "b": 3.828, "c": 7.611, "beta": 91.29}, "sites": [["Hf", "1a", 0, 0, 0], ["Ti", "1b", 0.079, 0.5, 0.3746], ["Ti", "1b", 0.5708, 0.5, 0.4929], ["Ni", "1a", 0.388, 0, 0.2461], ["Pd", "1a", 0.8965, 0, 0.6307], ["Pd", "1b", 0.1861, 0.5, 0.7541], ["Pd", "1b", 0.6837, 0.5, 0.1192], ["As", "1a", 0.3034, 0, 0.5495], ["As", "1a", 0.7841, 0, 0.3175], ["As", "1b", 0.2883, 0.5, 0.0801], ["As", "1b", 0.7405, 0.5, 0.7993]]}}, "values": {"formation_energy_eV_per_atom": -0.778, "energy_above_hull_meV_per_atom": 19, "cohesive_energy_eV_per_atom": 4.79, "band_gap_eV": 0.0, "states_at_fermi_level_per_eV_per_atom": 0.13, "unenhanced_sommerfeld_coefficient_mJ_per_K2_per_mol_of_atoms": 0.31, "density_g_per_cm3": 8.68, "volume_Å3_per_atom": 16.55, "magnetic_order": "none", "formation_energy_with_spin_orbit_eV_per_atom": -0.776, "band_gap_with_spin_orbit_eV": 0.0, "states_at_fermi_level_with_spin_orbit_per_eV_per_atom": 0.13, "dimensions_of_bonding": 3, "is_polar": true, "nearest_neighbours_Å": {"Ni–As": 2.35, "Pd–As": 2.45, "Ti–As": 2.53, "Hf–As": 2.7}, "neighbours": {"Hf": "5 As (2 at 2.70, 1 at 2.79 and 2 at 2.89 Å), 5 Pd (1 at 2.86 and 4 at 2.92 Å), 1 Ni at 3.07 Å and 2 Ti at 3.44 Å", "Ti1": "5 As (1 at 2.61 and 4 at 2.70 Å), 2 Ni at 2.92 Å, 4 Pd (3 at 2.94 and 1 at 3.14 Å), 2 Ti at 3.22 and 3.37 Å and 2 Hf at 3.44 Å", "Ti2": "5 As (1 at 2.53, 2 at 2.58 and 2 at 2.71 Å), 2 Ni at 2.86 Å, 4 Pd (1 at 2.96, 2 at 2.98 and 1 at 3.21 Å) and 2 Ti at 3.22 and 3.37 Å [1 more As at 3.54 Å]", "Ni": "4 As (2 at 2.35, 1 at 2.36 and 1 at 2.53 Å), 2 Pd at 2.85 Å, 4 Ti (2 at 2.86 and 2 at 2.92 Å) and 1 Hf at 3.07 Å [NiAs₄ tetrahedron, angles 94 to 116°]", "Pd1": "4 As (1 at 2.45, 2 at 2.51 and 1 at 2.65 Å), 2 Pd at 2.77 Å, 1 Hf at 2.86 Å and 4 Ti (2 at 2.94 and 2 at 2.98 Å)", "Pd2": "4 As (1 at 2.54, 2 at 2.59 and 1 at 2.81 Å), 2 Pd at 2.77 Å, 2 Hf at 2.92 Å and 2 Ti at 2.94 and 3.21 Å [PdAs₄ tetrahedron, uneven bonds, angles 94 to 121°]", "Pd3": "4 As (1 at 2.46, 2 at 2.49 and 1 at 2.51 Å), 2 Ni at 2.85 Å, 2 Hf at 2.92 Å and 2 Ti at 2.96 and 3.14 Å", "As1": "1 Ni at 2.36 Å, 4 Ti (2 at 2.58 and 2 at 2.70 Å) and 3 Pd (2 at 2.59 and 1 at 2.65 Å)", "As2": "3 Pd (1 at 2.45 and 2 at 2.49 Å), 1 Ni at 2.53 Å, 4 Ti (2 at 2.70 and 2 at 2.71 Å) and 1 Hf at 2.79 Å", "As3": "2 Ni at 2.35 Å, 2 Pd at 2.51 and 2.54 Å, 1 Ti at 2.61 Å and 2 Hf at 2.70 Å", "As4": "4 Pd (1 at 2.46, 2 at 2.51 and 1 at 2.81 Å), 1 Ti at 2.53 Å and 2 Hf at 2.89 Å"}, "shortest_distances_of_other_pairs_Å": {"Hf–Hf": 3.79, "Ni–Ni": 3.79}, "lowest_mixture_of_other_formulas": [{"formula": "Ti3Ni4As4", "space_group": "Pm", "share_of_atoms": 0.25, "formation_energy_eV_per_atom": -0.76, "structure_is_from": "OQMD"}, {"formula": "HfPd5As", "space_group": "P4/mmm", "share_of_atoms": 0.242, "formation_energy_eV_per_atom": -0.684, "structure_is_from": "Alexandria"}, {"formula": "TiAs", "space_group": "P6_3/mmc", "share_of_atoms": 0.227, "formation_energy_eV_per_atom": -1.06, "structure_is_from": "the Materials Project"}, {"formula": "Hf3Pd4As4", "space_group": "Pm", "share_of_atoms": 0.206, "formation_energy_eV_per_atom": -0.847, "structure_is_from": "OQMD"}, {"formula": "PdAs2", "space_group": "Pa-3", "share_of_atoms": 0.074, "formation_energy_eV_per_atom": -0.345, "structure_is_from": "the Materials Project"}], "energy_above_that_mixture_meV_per_atom": 19}, "notes_on_the_results": {"notes": ["Through its 5 As, Hf shares edges with 2 Hf, 2 Ti, 1 Ni and 5 Pd, and corners with 4 Ti, 3 Ni and 5 Pd. Through its 5 As, Ti1 shares edges with 2 Hf, 4 Ti, 2 Ni and 4 Pd, and corners with 4 Ti (Ti–As–Ti 140 to 141°), 2 Ni and 6 Pd. Through its 5 As, Ti2 shares edges with 4 Ti, 2 Ni and 4 Pd, and corners with 4 Hf, 4 Ti (Ti–As–Ti 140 to 141°) and 8 Pd. Through its 4 As, Ni shares edges with 1 Hf, 4 Ti and 2 Pd, and corners with 3 Hf, 2 Ti, 2 Ni (Ni–As–Ni 107°) and 6 Pd. Through its 4 As, Pd1 shares edges with 1 Hf, 4 Ti and 2 Pd, and corners with 3 Hf, 2 Ti, 2 Ni and 6 Pd (Pd–As–Pd 98 to 130°). Through its 4 As, Pd2 shares edges with 2 Hf, 2 Ti and 2 Pd, and corners with 6 Ti, 4 Ni and 4 Pd (Pd–As–Pd 94 to 109°). Through its 4 As, Pd3 shares edges with 2 Hf, 2 Ti and 2 Ni, and corners with 2 Hf, 6 Ti and 8 Pd (Pd–As–Pd 99 to 130°).", "No lower state came from starting with parallel spins.", "It has no gap, as the valence and conduction bands overlap, by at least 0.34 eV.", "With spin–orbit coupling it has no gap, as the valence and conduction bands overlap by at least 0.32 eV. Without it there is none, as they overlap by at least 0.34 eV. The two overlaps come from different k-points, so a change in them needn't all be the coupling's."]}, "run_times": {"relaxation_and_ground_state": ["The learned potential PET-OMat, first guess at the structure, which DFT may not use (11 atoms): 11 s on 4 vCPUs (AMD EPYC).", "r²SCAN single point, 2 runs (11 atoms): 26 s (192 k-points, light settings) and 39 s (54 k-points, spin-polarised) on 4 vCPUs (AMD EPYC).", "r²SCAN single point, 3 runs (11 atoms): from 19 s to 26 s (both of those: 192 k-points, spin-polarised, light settings) on 16 vCPUs (AMD EPYC), summing to 68 s.", "r²SCAN relaxation (11 atoms, 210 k-points, 6 steps): 33 s on 16 vCPUs (AMD EPYC).", "r²SCAN single point with band energies, 3 runs (11 atoms, 240 k-points): from 17 s (bands at 25 k-points) to 83 s (bands at 1,147 k-points) on 16 vCPUs (AMD EPYC), summing to 2.1 min.", "r²SCAN single point with density of states (11 atoms, 96 k-points, 768-point k-mesh for the density of states): 20 s on 16 vCPUs (AMD EPYC).", "r²SCAN+SOC single point with density of states (11 atoms, 96 k-points, 768-point k-mesh for the density of states): 98 s on 16 vCPUs (AMD EPYC).", "r²SCAN+SOC single point with band energies (11 atoms, 96 k-points, bands at 16 k-points): 39 s on 16 vCPUs (AMD EPYC).", "Together these used 1.8 vCPU-hours."]}}